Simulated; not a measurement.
{"formula": "Ca2LaMn4AmO12", "space_group": "Pm", "property": "band gap", "method": {"name": "HSE06, without phonons or spin–orbit coupling", "program": "dft"}, "notes": ["HSE06 exaggerates a metal's splitting of the spins, and can make a half-metal of one that really has no such gap, or no moments.", "The calculation keeps the crystal's symmetry, so it could miss a gap that needs orbitals or charges to order, or atoms to pair.", "The remaining notes are on the crystal's structure and ground state.", "Nearly all the compounds of Am from which the hull is built are copies of like elements' compounds, so a missing competing phase is likelier than usual.", "A partly filled 5f shell has several states in r²SCAN, and a calculation can end in one that is up to 0.1 eV per atom above the lowest, with another gap and another ranking of the magnetic orders. In our tests against measurement, r²SCAN bound trivalent americium too weakly, by about 0.8 eV for each Am atom, and tetravalent by 0.4. So it can make americium divalent where it really isn't.", "The ground state's moments on americium are the spins alone, without the orbital moments that spin–orbit coupling brings. In trivalent americium, the usual kind, the orbital moment cancels the spin, so americium may really have no moment.", "r²SCAN puts the filled 5f levels of americium too high and the empty ones too low, which can close a gap, and then makes its magnetic order unreliable.", "r²SCAN+U can choose the wrong magnetic order, or give one to a crystal that really has none."], "caution": "Some of these results are doubtful; see the notes after them.", "values": {"band_gap_eV": 0.0, "gap_of_one_spin_eV": 4.48, "sizes_of_the_largest_moments_within_atomic_spheres_μB": {"Am": 5.42, "Mn": 3.15}}, "structure": {"cell": {"a": 5.381, "b": 7.659, "c": 5.428, "beta": 90.59}, "sites": [["Ca", "1a", 0, 0, 0], ["Ca", "1b", 0.5008, 0.5, 0.4193], ["La", "1a", 0.5129, 0, 0.4908], ["Mn", "2c", 0.007, 0.2522, 0.4588], ["Mn", "2c", 0.5072, 0.2512, 0.9603], ["Am", "1b", 0.0096, 0.5, 0.9246], ["O", "1a", 0.0658, 0, 0.4442], ["O", "1a", 0.4383, 0, 0.9512], ["O", "1b", 0.5798, 0.5, 0.9768], ["O", "1b", 0.9375, 0.5, 0.4749], ["O", "2c", 0.2145, 0.288, 0.1655], ["O", "2c", 0.2968, 0.2899, 0.6701], ["O", "2c", 0.7176, 0.2194, 0.2487], ["O", "2c", 0.7999, 0.2187, 0.7538]], "relaxed_in": "r²SCAN+U (U = 1.7 eV on Mn)", "starting_structure": "a guess, made by putting other elements into another crystal's structure, with its cell estimated from like compounds, by learned potentials and a fit to DFT's volumes"}, "ground_state": {"method": "r²SCAN+U", "program": "dft", "energy_above_hull_meV_per_atom": 18, "band_gap_eV": 0.0, "band_gap_with_spin_orbit_eV": 0.0, "magnetic_order": "ferromagnetic", "kind_of_order_is_decided_in_this_method": false}, "notes_on_the_results": {"notes": ["It is a half-metal in HSE06: the minority spin has a gap of 4.48 eV, with the Fermi level about 2.3 eV above the gap's lower edge.", "In r²SCAN+U it is a half-metal too.", "The remaining notes are on the crystal's structure and ground state.", "The magnetic order is undecided, since the lowest states are too close to rank with confidence.", "The crystal comes out as a metal with its U, which suits insulators: a U favours moments, and an order of charges or orbitals that would open a gap can be missed."], "on_the_method": {"known_error": "In our tests HSE06 and r²SCAN disagreed on which magnets are half-metals, as on Co₂MnSi and Co₂FeSi, and we have no test of one spin's gap against measurement."}}, "run_times": {"this_property": ["HSE06 single point with band energies, 4 runs (20 atoms, 64 k-points, bands at 4 k-points, spin-polarised): 9.1 to 17 min each on 16 vCPUs, summing to 53 min.", "PBEsol+U single point, 7 runs (20 atoms, 12 k-points, spin-polarised): 46 to 58 s each on 4 vCPUs (Intel Xeon), summing to 5.9 min.", "PBEsol+U search for the lowest filling of the orbitals (20 atoms, 12 k-points, spin-polarised, light settings): 7.3 min on 4 vCPUs (Intel Xeon).", "Together these used 15 vCPU-hours."]}}